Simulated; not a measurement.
{"formula": "ZrPd3", "space_group": "Pm-3m", "property": "Bader charges", "method": {"name": "r²SCAN, with Bader's analysis of the density", "program": "our DFT code", "known_error": "In our tests on over 100 crystals, our DFT code's and VASP's mean charges of an element differed by 0.01 e in the median, and by about 0.3 e at most, in perchlorates, where our DFT code's match a calculation with all the electrons."}, "notes": ["A Bader charge is not an oxidation state: in a salt it's usually smaller, and in an alloy it also counts how the atoms share the space.", "Our own script averages the atoms' charges, and gives any maximum of the density on a bond between two like atoms of a non-metal or metalloid to those atoms.", "Electrons between the atoms, as in an electride, count as an atom's unless the density has a maximum there."], "structure": {"cell": {"a": 3.998}, "sites": [["Zr", "1a", 0, 0, 0], ["Pd", "3c", 0, 0.5, 0.5]], "relaxed_in": "r²SCAN", "starting_structure": "a calculated one from the Materials Project"}, "values": {"mean_charges_e": {"Zr": 1.8, "Pd": -0.6}, "mean_basin_volumes_Å3": {"Zr": 12.5, "Pd": 17.1}}, "ground_state": {"method": "r²SCAN", "program": "our DFT code", "energy_above_hull_meV_per_atom": 27, "magnetic_order": "none"}, "notes_on_the_results": {"notes": ["The remaining notes are on the crystal's structure and ground state.", "The crystal lies 27 meV per atom above another structure of this formula, a measured one (COD 1523504) in space group P6_3/mmc."]}, "run_times": {"this_property": ["Our DFT code, r²SCAN single point with Bader charges (4 atoms, 3,456 k-points): 12 s on 4 vCPUs (Intel Xeon)."]}}